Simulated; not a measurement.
{"formula": "K2NaV3F12", "space_group": "R-3", "property": "refractive index and optical absorption", "method": {"name": "r²SCAN+U by independent particles, moved to HSE06's gap, without excitons, local fields, phonons or spin–orbit coupling", "program": "dft", "known_error": "We have no test on magnets, and in our tests on 54 other crystals with direct gaps over 1.2 eV, it missed the refractive index measured below the gap by 3% on average."}, "notes": ["In a magnet one shift for all transitions is crude, and those within an ion's own shell, which colour many such crystals, are missing.", "The onsets share the error of HSE06's gap. In our tests on 44 magnetic insulators of 3d metals, HSE06 missed the measured gap, mostly an edge of absorption, by 0.7 eV on average, and was usually too wide.", "The remaining notes are on the crystal's structure and ground state.", "In our tests on five chlorides and bromides, the gap in r²SCAN with a U was up to 1.5 eV too narrow. We have tested no fluoride, whose gap may be several eV too narrow.", "r²SCAN+U can choose the wrong magnetic order, or give one to a crystal that really has none.", "With a U, an order of the d orbitals can distort a crystal far more than it really does."], "caution": "The crystal's structure or ground state is in some doubt; see the notes after the results.", "structure": {"cell": {"a": 7.451, "c": 17.148}, "sites": [["K", "6c", 0, 0, 0.3725], ["Na", "3a", 0, 0, 0], ["V", "9d", 0.5, 0, 0.5], ["F", "18f", 0.0071, 0.5027, 0.3902], ["F", "18f", 0.0734, 0.5412, 0.8298]], "relaxed_in": "r²SCAN+U (U = 1 eV on V)", "starting_structure": "a calculated one from the Alexandria database"}, "values": {"refractive_index_at_long_wavelengths": 1.47, "electronic_permittivity": 2.16, "refractive_index_at_589_nm": 1.49, "refractive_index_at_589_nm_by_polarisation": {"across c": 1.49, "along c": 1.51}, "birefringence_at_long_wavelengths": 0.035, "birefringence_at_589_nm": 0.023, "abbe_number": 21, "onset_of_direct_absorption_at_1_per_μm_eV": 3.23, "onset_above_band_gap_eV": 0.0, "onset_of_direct_absorption_at_10_per_μm_eV": 3.26, "direct_absorption_at_589_nm_per_μm": 0, "efficiency_of_an_ideal_solar_cell_0.5_μm_thick_by_direct_absorption_percent": 1.4}, "ground_state": {"method": "r²SCAN+U", "program": "dft", "energy_above_hull_meV_per_atom": 32, "magnetic_order": "ferromagnetic", "kind_of_order_is_decided_in_this_method": false}, "notes_on_the_results": {"notes": ["Every transition is moved up by 1.48 eV, which makes the least direct gap 3.23 eV, as in HSE06. That is also its band gap.", "The transition across r²SCAN+U's least direct gap, at Γ, is forbidden or nearly so: its Kane energy 2|p|²/m is under 0.01 eV. No transition at that point up to 3.0 eV higher has a mean Kane energy of 1 eV. But absorption is strong just above that gap, so the transition across the least direct gap doesn't describe the edge.", "Up to 10 eV, the mean ε₂, smoothed by 0.1 eV, has peaks of 0.89 at 3.3 eV, 0.25 at 5.6 eV, 0.94 at 7.2 eV and 1.0 at 8.5 eV.", "The remaining notes are on the crystal's structure and ground state.", "The crystal's structure is within 0.1 Å of space group R-3m.", "The crystal's relaxation began in space group R-3m with 18 atoms in the primitive cell, and didn't keep that symmetry.", "The magnetic order is undecided, since the lowest states are too close to rank with confidence."]}, "run_times": {"this_property": ["HSE06 single point with band energies (18 atoms, 3×3×3 k-mesh, bands at 3 k-points, spin-polarised): 54 s on 16 vCPUs (Intel Xeon).", "r²SCAN+U single point with independent-particle optics (18 atoms, 256 k-points, 151 bands, k·p interpolation between the k-points, spin-polarised): 60 s on 16 vCPUs (Intel Xeon).", "r²SCAN+U single point with independent-particle optics (18 atoms, 256 k-points, 1 k-point for the optics, 42 empty bands, spin-polarised): 28 s on 16 vCPUs (AMD EPYC).", "Together these used 38 vCPU-minutes."]}}